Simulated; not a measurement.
{"formula": "Ba2InO3F", "space_group": "P4/nmm", "property": "infrared spectrum", "method": {"name": "r²SCAN, from the harmonic vibrations at Γ and the Born charges", "program": "dft", "known_error": "In our tests of r²SCAN on 200 measured infrared and Raman lines of 41 crystals, half of the frequencies were within 1.6% and nine in ten within 7%, soft ones worst, but no intensity was compared with a measurement."}, "notes": ["By symmetry, the optical modes are 6A1g + B1g + 7Eg, seen in Raman spectra alone; 5A2u + 6Eu, seen in infrared spectra alone; and B2u, seen in neither.", "The lines are at their harmonic, transverse frequencies. Stability away from Γ wasn't calculated. Only some are described one by one, mostly the strongest. Intensities are areas, averaged over directions and for a mole of the formula as it's written. A relative one has the largest as 100, and is null where symmetry forbids the line. Brackets give the direction of the field that is absorbed. Only the main shares of the kinetic energy are given. A line with no motion named may still stretch bonds.", "The remaining notes are on the crystal's structure and ground state.", "The gap in r²SCAN is typically 20 to 30% too narrow, by our tests."], "values": {"infrared_active_lines": 11, "strongest_line_cm-1": 259, "its_intensity_km_per_mol": 1114, "total_intensity_km_per_mol": 3844, "highest_polar_longitudinal_frequency_cm-1": 633, "lines": [{"frequency_cm-1": 42, "symmetry": "Eg", "relative_intensity": null, "raman_active": true, "kinetic_energy": "Ba 62%, In 27%"}, {"frequency_cm-1": 99, "symmetry": "Eu (⊥ c)", "relative_intensity": 43, "raman_active": false, "kinetic_energy": "F 61%, Ba 24%"}, {"frequency_cm-1": 124, "symmetry": "Eu (⊥ c)", "relative_intensity": 10, "raman_active": false, "kinetic_energy": "O 36%, F 34%, In 19%"}, {"frequency_cm-1": 162, "symmetry": "Eu (⊥ c)", "relative_intensity": 17, "raman_active": false, "kinetic_energy": "O 60%, In 33%"}, {"frequency_cm-1": 223, "symmetry": "A2u (∥ c)", "relative_intensity": 53, "raman_active": false, "kinetic_energy": "F 54%, Ba 26%"}, {"frequency_cm-1": 259, "symmetry": "Eu (⊥ c)", "relative_intensity": 100, "raman_active": false, "kinetic_energy": "O 90%"}, {"frequency_cm-1": 355, "symmetry": "A2u (∥ c)", "relative_intensity": 14, "raman_active": false, "kinetic_energy": "O 73%, F 20%"}, {"frequency_cm-1": 561, "symmetry": "A2u (∥ c)", "relative_intensity": 20, "raman_active": false, "kinetic_energy": "O 93%", "motion": "stretches In–O"}, {"frequency_cm-1": 583, "symmetry": "Eu (⊥ c)", "relative_intensity": 66, "raman_active": false, "kinetic_energy": "O 94%", "motion": "stretches In–O"}, {"frequency_cm-1": 583, "symmetry": "Eg", "relative_intensity": null, "raman_active": true, "kinetic_energy": "O 94%", "motion": "stretches In–O"}], "all_absorbing_lines_cm-1": [68, 99, 100, 124, 149, 162, 223, 259, 355, 561, 583], "their_relative_intensities": [5, 43, 8, 10, 9, 17, 53, 100, 14, 20, 66]}, "structure": {"origin_choice": 2, "cell": {"a": 4.178, "c": 13.922}, "sites": [["Ba", "2c", 0.25, 0.25, 0.1021], ["Ba", "2c", 0.25, 0.25, 0.3801], ["In", "2c", 0.25, 0.25, 0.7664], ["O", "2c", 0.25, 0.25, 0.918], ["O", "4f", 0.75, 0.25, 0.259], ["F", "2c", 0.25, 0.25, 0.5743]], "relaxed_in": "r²SCAN", "starting_structure": "a calculated one from the Materials Project"}, "ground_state": {"method": "r²SCAN", "program": "dft", "energy_above_hull_meV_per_atom": 0, "magnetic_order": "none"}, "notes_on_the_results": {"notes": ["The Born charges, as means over directions and each element's atoms, are 2.62 for Ba, 3.11 for In, −2.28 for O and −1.51 for F."]}, "run_times": {"this_property": ["r²SCAN DFPT Γ-point phonons, permittivity and Born charges with their ground state (14 atoms, 36 k-points, 48-point k-mesh for the field's response in a reduced basis): 16 min on 4 vCPUs (Intel Xeon Platinum 8488C)."]}}